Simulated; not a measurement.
{"formula": "Sc2FeSnSi", "space_group": "C2/m", "property": "altermagnetism and spin splitting", "method": {"name": "r²SCAN", "program": "dft", "known_error": "Its classing of a given order agreed with a second analysis for all 137 antiferromagnets in our tests, so it is as sure as the calculated order and structure."}, "notes": ["In the calculated order, spins are opposed in half of the Fe–Fe pairs at 3.04 Å and in all at 4.08 Å. The real crystal's pattern can be another.", "The values leave out spin–orbit coupling.", "The remaining notes are on the crystal's structure and ground state.", "r²SCAN puts the magnetic metals Cr, Fe and Co too low in energy beside many of their compounds, so one that has been made can seem unstable, most of all where that element is among its competing phases.", "r²SCAN can give a metal moments that are too large, or that the real one lacks, and can choose the wrong order."], "caution": "The crystal's structure or ground state is in some doubt; see the notes after the results.", "values": {"is_altermagnet": false, "largest_spin_moment_within_a_sphere_μB": 2.18}, "structure": {"cell": {"a": 10.297, "b": 4.08, "c": 10.082, "beta": 118.45}, "sites": [["Sc", "4i", 0.0022, 0, 0.3457], ["Sc", "4i", 0.1873, 0, 0.1283], ["Fe", "4i", 0.2667, 0, 0.6187], ["Sn", "4i", 0.473, 0, 0.1274], ["Si", "4i", 0.3564, 0, 0.4369]], "relaxed_in": "r²SCAN", "starting_structure": "a calculated one from the Open Quantum Materials Database"}, "ground_state": {"method": "r²SCAN", "program": "dft", "energy_above_hull_meV_per_atom": 54, "magnetic_order": "antiferromagnetic"}, "notes_on_the_results": {"notes": ["It isn't an altermagnet, since a translation takes one spin's atoms to the other's, which makes the two spins' bands the same at every k-point. None of the orders that were searched is one.", "The remaining notes are on the crystal's structure and ground state.", "In its magnetic order, a distortion strains the crystal by up to 0.4% and shifts atoms by up to 0.03 Å, which is averaged out in the structure that is given."]}}